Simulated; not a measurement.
{"material": "amorphous Si₅₀K₃₀Na₂₀ oxide", "nominal_atomic_percent": {"K": 13.33, "Na": 8.89, "O": 55.56, "Si": 22.22}, "how_its_cells_were_made": "The learned potential PET-MAD-S 1.6 cooled 6 melts of about 99 atoms (starting temperature 3600 to 4200 K) at 80 to 92 K/ps, with its pressure corrected to DFT's, to 45% of their starting temperature, and then to 300 K in a few ps. VASP, in r²SCAN+rVV10 without spin, then relaxed each glass's atoms and volume at 0 K. Springs kept the hot anions from pairing. So fast a quench leaves more disorder than a real glass has, and the composition may really crystallise or unmix.", "cell": "Number 2 of 6. One cell's values scatter about the glass's.", "atoms_in_the_cell": {"K": 13, "Na": 9, "O": 55, "Si": 22}, "structure": {"method": "A learned potential's quench, last relaxed in r²SCAN+rVV10 by our DFT code.", "cubic_cell_side_angstrom": 11.387, "positions_angstrom": {"K": [[10.1, 5.29, 10.11], [8.34, 2.8, 7.77], [8.7, 5.7, 4.0], [4.63, 0.77, 0.98], [8.54, 2.99, 0.52], [4.09, 1.46, 7.19], [11.28, 10.99, 5.78], [7.44, 1.16, 4.4], [9.44, 8.38, 1.14], [5.3, 3.53, 10.48], [10.65, 7.14, 7.37], [4.25, 6.74, 2.83], [10.7, 0.79, 8.74]], "Na": [[2.18, 3.89, 1.54], [5.08, 9.6, 6.34], [0.34, 9.26, 9.96], [9.09, 8.93, 4.7], [10.96, 5.53, 1.63], [1.34, 8.26, 1.51], [5.42, 8.57, 9.72], [2.99, 11.36, 9.73], [6.5, 9.23, 3.48]], "O": [[10.69, 3.7, 4.32], [8.23, 9.22, 7.67], [10.98, 0.14, 1.38], [8.38, 7.14, 6.02], [6.35, 4.17, 4.05], [11.04, 7.31, 2.92], [11.18, 8.5, 5.35], [1.24, 5.47, 8.0], [4.3, 9.29, 3.96], [6.49, 11.16, 7.79], [2.83, 6.38, 9.85], [2.7, 9.56, 6.06], [5.61, 5.8, 8.93], [1.99, 8.0, 3.96], [4.16, 3.69, 2.75], [3.83, 9.61, 8.42], [8.03, 6.83, 8.67], [1.17, 4.46, 10.78], [8.96, 0.28, 6.76], [6.83, 10.35, 10.42], [9.48, 1.68, 2.85], [1.83, 2.93, 8.74], [4.09, 3.7, 5.39], [3.08, 1.64, 4.09], [11.33, 3.3, 1.81], [8.7, 5.61, 1.22], [10.7, 3.64, 8.24], [1.35, 10.63, 8.1], [3.11, 2.67, 11.14], [1.12, 3.59, 6.27], [6.95, 7.41, 2.23], [7.94, 0.94, 9.74], [0.74, 1.68, 10.86], [7.12, 10.13, 5.47], [0.45, 7.04, 10.94], [0.52, 5.97, 5.06], [0.48, 1.45, 3.84], [6.37, 2.36, 2.02], [3.66, 6.42, 7.31], [6.83, 6.7, 11.03], [5.86, 5.33, 6.31], [6.31, 2.65, 6.28], [1.95, 10.64, 3.82], [1.92, 4.05, 3.88], [9.13, 10.39, 3.03], [2.03, 1.01, 1.78], [1.62, 10.54, 11.36], [2.39, 6.12, 1.11], [5.13, 1.0, 9.69], [6.02, 7.73, 7.27], [1.7, 8.02, 8.03], [7.69, 4.42, 9.83], [8.41, 0.28, 0.85], [6.09, 4.99, 1.52], [9.64, 10.18, 10.39]], "Si": [[2.41, 9.51, 7.69], [0.98, 0.46, 0.59], [10.85, 2.56, 3.1], [5.83, 3.73, 2.53], [0.68, 4.38, 4.92], [1.87, 0.79, 3.37], [2.38, 6.58, 8.31], [2.8, 9.35, 4.45], [1.72, 6.06, 11.06], [9.51, 0.19, 2.08], [5.26, 6.29, 7.44], [7.21, 6.21, 1.21], [3.31, 3.26, 4.06], [6.46, 0.23, 9.35], [7.71, 7.73, 7.3], [0.41, 7.5, 4.31], [1.75, 2.94, 10.41], [5.73, 3.9, 5.55], [8.36, 11.01, 10.73], [0.8, 3.89, 7.85], [7.78, 10.61, 6.84], [7.12, 5.87, 9.65]]}}, "density": {"method": "The volume that VASP's r²SCAN+rVV10 gave after the learned potential's quench.", "known_error": "It was 4% from the measured density (root mean square) in 45 oxide glasses and dense films.", "g_per_cm3": 2.49}, "thermal_conductivity": {"method": "Calculated by the harmonic theory of Allen and Feldman, in r²SCAN+rVV10 without spin, by our plane-wave PAW DFT code. That relaxed the cell's atoms again at its volume, to 0.003 eV/Å, and found its force constants by perturbation theory, at 500 eV and Γ. They were interpolated to 4×4×4 wavevectors, with the long-ranged forces of the Born charges. A mode's diffusivity sums its couplings to the others by the heat flux, and we gave that sum's delta function a Gaussian's standard deviation of 1.1 meV, which is four spacings of the lower half of the modes. The modes have Bose–Einstein statistics, and the structure is frozen at every temperature. Anharmonicity, the long free paths of sound waves, any electrons' heat and a film's interfaces are left out.", "known_error": "It usually reads low, and it failed its check on films. For about 55 bulk oxide glasses at room temperature, it gave a median 0.8 of the measured value, and 0.65 to 1.1 for eight in ten. About a quarter of those were measured as diffusivities, which we multiplied by our own heat capacities. For 19 oxide and nitride films the median was 0.8 too, but that range was 0.5 to 1.6, and it predicted the changes between one laboratory's films no better than assuming none. In–Zn and In–Ga–Zn oxides read 0.45 to 0.75, and no oxide of Hf or Zr could be checked. Other temperatures are nearly unchecked, and the cold values can be much lower still, as Si₃N₄'s was at 100 K.", "at_300_k_w_per_m_k": 0.681, "along_x_y_and_z_at_300_k_w_per_m_k": [0.616, 0.65, 0.777], "by_temperature_w_per_m_k": {"100 K": 0.412, "150 K": 0.525, "200 K": 0.596, "250 K": 0.645, "300 K": 0.681, "400 K": 0.731, "500 K": 0.762, "600 K": 0.783}}, "dielectric_response": {"method": "Perturbation theory in r²SCAN+rVV10 by our DFT code, on a shifted 2×2×2 mesh, with the ions' part from the harmonic modes at Γ. One soft mode can dominate that part in a cell.", "known_error": "These weren't themselves checked against measurements. In 356 oxide cells both constants were a median 2% above those of a method in VASP, whose static constant erred by about 25% against measured oxides. That one was 1.6 to 1.8 times too high for five of nine films with much La or Zr, and only 0.4 to 0.6 of the four highest measured constants, those of Nb₂O₅, SrTa₂O₆, LaLuO₃ and a bismuth borate.", "electronic_dielectric_constant": 2.3, "static_dielectric_constant": 6.13, "mean_born_charges_e": {"K": 1.16, "Na": 1.05, "O": -1.63, "Si": 2.95}}, "run_times": ["r²SCAN+rVV10 relaxation, perturbation theory with a field and Allen–Feldman sums in our DFT code (99 atoms): 516 s on 16 vCPUs (AMD EPYC)."]}